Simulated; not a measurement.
{"formula": "IrTe6Br3", "space_group": "R-3c", "property": "large polarons", "method": {"name": "r²SCAN+rVV10, by Fröhlich's model and Feynman's solution of it, from the band masses, the Born charges and the vibrations at Γ, with the response to a field in r²SCAN", "program": "dft", "known_error": "In our tests on six simple semiconductors and halides, the electrons' coupling lay within 20% of the value that follows from measurements in five (listed by Devreese, arXiv:cond-mat/0004497) and was half of it in CuCl (whose measured phonon we took from memory), and holes, edges of d or f bands and compounds of Pb, Bi or Po weren't tested."}, "notes": ["Spin–orbit coupling is left out. Where an edge is made of the levels of Ir or Te or Br, other than s levels, it can change that carrier's mass severalfold, and the other values change with the mass.", "Masses are in electron masses, at the polar phonons' energy from each band edge, and α is the Fröhlich coupling. The model leaves out short-range forces, which can trap a carrier whatever its α.", "Here k is in the reciprocal vectors of the cell that is given.", "The remaining notes are on the crystal's structure and ground state.", "In our tests on compounds of Rh, Ir, Pd, Pt or Au with oxygen or a halogen, the gap in r²SCAN+rVV10 was typically 30 to 50% narrower than HSE06's, which may itself be too wide.", "With spin–orbit coupling a gap in r²SCAN+rVV10 is usually too narrow, so it needn't be nearer the real one than the gap without."], "caution": "Some of these results are doubtful; see the notes after them.", "structure": {"cell": {"a": 14.773, "c": 9.832}, "sites": [["Ir", "6a", 0, 0, 0.25], ["Te", "36f", 0.0746, 0.1715, 0.0951], ["Br", "18e", 0.7296, 0, 0.25]], "relaxed_in": "r²SCAN+rVV10", "starting_structure": "a calculated one from the Materials Project"}, "values": {"electron_frohlich_coupling": null, "electron_polaron_binding_meV": null, "electron_polaron_mass_m_e": null, "hole_frohlich_coupling": null, "hole_polaron_binding_meV": null, "hole_polaron_mass_m_e": null, "mean_longitudinal_polar_phonon_meV": null}, "ground_state": {"method": "r²SCAN+rVV10", "program": "dft", "energy_above_hull_meV_per_atom": 0, "magnetic_order": "none"}, "notes_on_the_results": {"notes": ["A polar vibration is so soft that the coupling depends on small errors in the forces. The lowest polar one lies at 29 cm⁻¹, and its kinetic energy is 89% Br. Adding (2.5 meV)² to the square of each vibration's energy changes the coupling by more than our limit of 8%.", "ε∞ is 9.76 and ε₀ is 23.1, and 1/ε∞ − 1/ε₀, as a mean over directions, is 0.0548. The longitudinal polar modes that screen most lie between 4 and 23 meV. One mean stands for them only roughly. Of all this, only ε∞ counts as a value.", "Electrons, at the zone-boundary point k = (0.5, 0.5, 0): the conductivity mass is 0.36, and α uses ⟨√m⟩² = 0.41. Summed over the polar modes, α is 1.11, and with a mean phonon of 14 meV the length √(ħ/2mω) is 25.7 Å. The polaron is bound by 16.0 meV, and its mass is 0.45. With the band's anisotropy, the coupling is taken to add to the polaron's mass as α = 1.31 would in a round band. By direction and band, the masses run from about 0.19 to 1.0 or more, so one mass stands for them only roughly. None of these numbers for the electrons counts as a value, since they rest on that soft vibration.", "Holes, at Γ: the conductivity mass is 0.92, and α uses ⟨√m⟩² = 0.86, over 2 bands. Summed over the polar modes, α is 1.63, and with a mean phonon of 14 meV the length √(ħ/2mω) is 17.7 Å. The polaron is bound by 23.7 meV, and its mass is 1.3. The bands' mixing, which is left out, would make the polaron heavier. By direction and band, the masses run from about 0.36 to 1.6 or more, so one mass stands for them only roughly. None of these numbers for the holes counts as a value, since they rest on that soft vibration.", "With so narrow a calculated gap, ε∞ and a light band's mass can be far off, and the polarons' values with them.", "The remaining notes are on the crystal's structure and ground state.", "The ground state's band edges weren't searched for again with spin–orbit coupling, so its gap with that may be too wide."]}, "run_times": {"this_property": ["r²SCAN+rVV10 finite-difference Γ-point phonons with their ground state (20 atoms, 54 k-points): 2.7 min on 16 vCPUs (AMD EPYC).", "r²SCAN DFPT permittivity and Born charges with their ground state (20 atoms, 54 k-points, further k-points of its own for the field's response): 92 s on 16 vCPUs (AMD EPYC).", "r²SCAN+rVV10 single point with band energies, 2 runs (20 atoms, 3×3×3 k-mesh): 18 s (bands at 56 k-points) and 60 s (bands at 105 k-points) on 16 vCPUs.", "r²SCAN+rVV10 single point with band energies (20 atoms, 3×3×3 k-mesh, bands at 1 k-point): 23 s on 4 vCPUs (Intel Xeon).", "Together these used 90 vCPU-minutes."]}}